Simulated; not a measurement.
{"subject": "Diffusion of one Cr adatom on Pt(100)", "series": ["Adatoms on Pt(100), in which the adatom changes", "Cr adatoms on metals' fcc (100) faces, in which the substrate's metal changes"], "substrate": "The cell has Pt₈₀ and one adatom, in 11.10 × 11.10 Å at 90°, and is 23.4 Å high. It was cut from the fcc crystal (a = 3.926 Å in r²SCAN+rVV10), with close-packed rows along x, and its lowest 32 atoms are held. The clean slab was relaxed in each semilocal method, also from one random shake, which found nothing lower by over 0.02 eV. No other reconstruction was tried, whatever the real face does.", "method": {"r²SCAN+rVV10": "Plane-wave PAW in the DFT code, with a cutoff of 570 eV (the middle of a smooth one), 3 × 3 k-points centred on Γ, Gaussian smearing of 0.15 eV extrapolated to zero, and a dipole correction. Spin is collinear, with a free moment. Each site and saddle is converged to 0.03 eV/Å on DFT's own forces, and each saddle's DFT curvature along its path is negative or nearly zero, unless a doubt says otherwise. Forces had an SCF tolerance of 1e-6 eV an atom, which is looser than the default. Each energy had the default, and the program's search for lower electronic states.", "PBEsol": "Converged in the same way at its own lattice constant (-0.2%), with a cutoff of 420 eV. Its points began at r²SCAN+rVV10's, and it had no search of its own for other sites or paths.", "RPBE": "Converged in the same way at its own lattice constant (+1.7%), with a cutoff of 420 eV. Its points began at r²SCAN+rVV10's, and it had no search of its own for other sites or paths.", "search": "The learned potential PET-OMat-S v1.0.0, corrected to this case's 42 r²SCAN+rVV10 points, proposed the structures. From 5 unlike places it found 1 site and traced 1 path between sites, and 2 exchanges with one surface atom, of which DFT followed the lowest if it came within about 0.6 eV of the hops. Every energy here is DFT's, but which sites a saddle joins, and the stability of each point in other directions, rest on that corrected potential.", "left_out": "The energies have no zero-point or thermal part, and no spin–orbit coupling. The cell is neutral, and the surface has no defects but those named."}, "known_errors": ["Against 87 measured barriers on flat faces, mostly of metals, r²SCAN+rVV10's median error is 26% (0.08 eV), more often too high than too low, which misses our mark of 20%. Between cases that share an adatom or a substrate and differ by over 0.1 eV, it has the right order in 169 of 186 pairs, with a mean error of 47% of the mean difference. The measurements have errors too, and those of different laboratories sometimes differ severalfold. On the 67 that all three have, the median errors are 25% in r²SCAN+rVV10, 26% in PBEsol and 19% in RPBE.", "Against 26 measured adsorption energies of metal atoms, nearly all on metals, r²SCAN+rVV10's median error is 26% (0.53 eV; always guessing the measured median gives 15%), and it binds too strongly in 21. That misses our mark of 10%.", "A harder search from other starts, begun on another potential, was made for 24 random cases of this sort. It changed none of 31 barriers by over 0.03 eV, and 2 more had a value in only one of the searches. Rearranged structures are only met by chance, and it met one over 0.1 eV below the usual search's lowest in 1 of those cases. In one its lowest site was 1.6 eV (20%) higher.", "In 15 random cases on flat metals, two more layers with a finer k-mesh and more vacuum changed barriers by a mean of 0.01 eV (2% of their mean size) and at most 0.03 eV, and adsorption energies by a mean of 0.04 eV (1% or less of their mean size) and at most 0.14 eV. In 1 case the larger cell gave no barrier. In one more the two cells' lowest sites were unlike structures, 2.8 eV apart.", "In 11 random cases on flat metals, a wider cell changed barriers by a mean of 0.01 eV (3% of their mean size) and at most 0.07 eV, and adsorption energies by a mean of 0.04 eV (1% of their mean size) and at most 0.11 eV. In one more the two cells' lowest sites were unlike structures, 1.1 eV apart."], "meanings": "An adsorption energy is from the clean slab and the free atom, and is negative where the atom binds. A barrier for hopping is the highest saddle on the lowest route that was found from the adatom's lowest site to a copy of it, less that site's energy. A structure counts as rearranged, and not as a site, if an atom of the slab has left its place, or if the adatom lies over 2 Å below where it would touch the slab from above (by covalent radii). In an exchange the adatom takes a surface atom's place, and that atom becomes the adatom. Its barrier also counts from the lowest site.", "energies_eV": {"barrier for hopping, in the easiest direction": {"r²SCAN+rVV10": 0.877, "PBEsol": 1.065, "RPBE": 0.876}, "barrier for exchange with a surface atom": {"r²SCAN+rVV10": 0.61, "PBEsol": 0.46, "RPBE": 0.385}, "adsorption energy": {"r²SCAN+rVV10": -4.397, "PBEsol": -4.775, "RPBE": -3.82}}, "agreement_between_methods": ["The barrier for hopping spans 0.189 eV among these 3 methods, or 20% of their mean size.", "The adsorption energy spans 0.955 eV among these 3 methods, or 22% of their mean size.", "Of the easiest hop and exchange, exchange is lower in r²SCAN+rVV10, PBEsol and RPBE.", "They agree on the sign of each energy that more than one of them gives."], "rates_per_second": {"about": "At 25, 100, 250 and 400 °C, for crossing one copy of that saddle from the site that its barrier counts from, by transition-state theory with no tunnelling or recrossing. Every method takes r²SCAN+rVV10's prefactors, which treat the adatom alone, on a held slab, as a quantum harmonic oscillator. The prefactors haven't been checked against measurements, and an error of 0.1 eV in a barrier changes a rate 49-fold at 25 °C and 5.6-fold at 400 °C.", "hopping, in the easiest direction": {"prefactor": "4.2e12, 4.2e12, 4.2e12, 4.2e12 (from vibrations of 4.7, 4.7 and 5.4 THz at the site, and 4.8 and 6.0 THz across the saddle)", "r²SCAN+rVV10": "6.3e-3, 6.0e0, 1.5e4, 1.1e6", "PBEsol": "4.2e-6, 1.7e-2, 2.3e2, 4.4e4", "RPBE": "6.6e-3, 6.2e0, 1.5e4, 1.1e6", "fastest_over_slowest": "1.6e3, 3.6e2, 66, 26"}, "exchange with a surface atom": {"prefactor": "4.2e12, 4.2e12, 4.2e12, 4.2e12 (assumed to be that for hopping in the easiest direction, so these rates may be tenfold off or more)", "r²SCAN+rVV10": "2.1e2, 2.4e4, 5.5e6, 1.1e8", "PBEsol": "7.1e4, 2.6e6, 1.5e8, 1.5e9", "RPBE": "1.3e6, 2.6e7, 8.1e8, 5.4e9", "fastest_over_slowest": "6.4e3, 1.1e3, 1.5e2, 48"}}, "routes_in_r²SCAN+rVV10": {"barrier for hopping, in the easiest direction": "Routes of this height span the whole plane. On the corrected potential one of them has 1 move, of 2.8 Å, and advances by (2.8, 0.0) Å.", "barrier for exchange with a surface atom": "On the corrected potential the Pt atom that is pushed out ends 3.9 Å from where the adatom was."}, "sites_and_saddles_in_r²SCAN+rVV10": {"lowest site": {"place": "a fourfold hollow", "nearest_neighbours_A": "1 Pt at 2.51, 3 Pt at 2.52", "height_over_the_clean_slab's_outermost_atom_A": 1.59, "most_displaced_atom_of_the_slab": "Pt, by 0.10 Å", "adatom's_Bader_charge_e": 0.99, "adatom's_Hirshfeld_moment_muB": 3.54, "cell's_moment_muB": 2.05, "change_in_the_work_function_eV": -0.58, "atoms_around_the_adatom_A": "Cr 0.00 0.00 0.00; Pt -1.42 -1.43 -1.50; Pt 1.43 1.42 -1.50; Pt -1.42 1.43 -1.50; Pt 1.43 -1.43 -1.50; Pt 0.01 0.00 -3.46"}, "saddle of the hop": {"energy_over_the_lowest_site_eV": 0.877, "place": "a bridge", "nearest_neighbours_A": "2 Pt at 2.43", "height_over_the_clean_slab's_outermost_atom_A": 1.93, "most_displaced_atom_of_the_slab": "Pt, by 0.14 Å", "adatom's_Bader_charge_e": 0.88, "adatom's_Hirshfeld_moment_muB": 4.1, "cell's_moment_muB": 3.06, "change_in_the_work_function_eV": -0.83, "adatom's_rough_share_of_the_motion_along_the_path": 0.95, "atoms_around_the_adatom_A": "Cr 0.00 0.00 0.00; Pt 1.52 0.00 -1.89; Pt -1.53 0.00 -1.89; Pt 1.39 -2.76 -1.89; Pt 1.39 2.76 -1.89; Pt -1.39 -2.76 -1.89; Pt -1.39 2.76 -1.89; Pt 0.00 -1.37 -3.81; Pt 0.00 1.37 -3.81"}, "saddle of the exchange": {"energy_over_the_lowest_site_eV": 0.61, "nearest_neighbours_A": "1 Pt at 2.36, 2 Pt at 2.43, 1 Pt at 2.76", "height_over_the_clean_slab's_outermost_atom_A": 1.08, "most_displaced_atom_of_the_slab": "Pt, by 1.37 Å, with its neighbours 1 Cr at 2.36, 2 Pt at 2.53 Å", "adatom's_Bader_charge_e": 1.04, "adatom's_Hirshfeld_moment_muB": 3.22, "cell's_moment_muB": 1.16, "change_in_the_work_function_eV": -0.2, "adatom's_rough_share_of_the_motion_along_the_path": 0.37, "atoms_around_the_adatom_A": "Cr 0.00 0.00 0.00; Pt -1.66 -1.66 -0.19; Pt -1.01 1.95 -1.04; Pt 1.95 -1.01 -1.04; Pt 1.82 1.82 -1.01; Pt 0.40 0.40 -2.87; Pt -2.30 0.43 -2.89; Pt 0.43 -2.30 -2.89; Pt -3.89 -0.83 -1.03; Pt -0.83 -3.89 -1.03"}}, "clean_surface": {"work_function_eV": {"r²SCAN+rVV10": 5.83, "PBEsol": 5.8, "RPBE": 5.51}, "top_layer's_d_band_centre_from_the_Fermi_level_eV": {"r²SCAN+rVV10": {"Pt": -2.22}}}, "free_atom": {"moment_muB": {"r²SCAN+rVV10": 6.0, "PBEsol": 6.0, "RPBE": 6.0}}, "run_times": ["r²SCAN+rVV10 relaxation of a bulk metal in the DFT code (1 atoms): 10 s on 8 vCPUs (AMD EPYC).", "r²SCAN+rVV10 relaxation of a clean slab (80 atoms): 942 s on 16 vCPUs (AMD EPYC).", "search for sites and paths on the learned potential PET-OMat-S v1.0.0 (81 atoms): 103 s on 8 vCPUs (Intel Xeon).", "r²SCAN+rVV10 single points that steer the search in the DFT code, 5 runs (81 atoms): 15 to 30 s each on one H100.", "search for sites and paths on the learned potential PET-OMat-S v1.0.0, corrected to the DFT points so far, 6 runs (81 atoms): 104 to 258 s each on 8 vCPUs (AMD EPYC, Intel Xeon).", "r²SCAN+rVV10 points that settle a minimum, and its search for lower states, in the DFT code, 5 runs (81 atoms): 66 to 154 s each on one H100.", "r²SCAN+rVV10 points that settle a saddle, and its search for lower states, in the DFT code, 2 runs (81 atoms): 67 to 71 s each on one H100.", "r²SCAN+rVV10 single point of a clean slab, with the search for lower states, in the DFT code (80 atoms): 872 s on 16 vCPUs (AMD EPYC).", "r²SCAN+rVV10 states of a free atom in the DFT code (1 atoms): 37 s on 8 vCPUs (AMD EPYC).", "r²SCAN+rVV10 single points for the adatom's vibrations in the DFT code, 2 runs (81 atoms): 51 to 54 s each on one H100.", "PBEsol relaxation of a bulk metal in the DFT code (1 atoms): 7 s on 8 vCPUs (AMD EPYC).", "PBEsol relaxation of a clean slab, 2 runs (80 atoms): 21 to 359 s each on 16 vCPUs (AMD EPYC).", "PBEsol single point of a clean slab, with the search for lower states, in the DFT code (80 atoms): 288 s on 16 vCPUs (AMD EPYC).", "PBEsol states of a free atom in the DFT code (1 atoms): 10 s on 8 vCPUs (AMD EPYC).", "PBEsol points that settle a minimum, and its search for lower states, in the DFT code (81 atoms): 34 s on one H100.", "PBEsol points that settle a saddle, and its search for lower states, in the DFT code, 2 runs (81 atoms): 42 to 64 s each on one H100.", "RPBE relaxation of a bulk metal in the DFT code (1 atoms): 8 s on 8 vCPUs (AMD EPYC).", "RPBE relaxation of a clean slab, 2 runs (80 atoms): 20 to 306 s each on 16 vCPUs (AMD EPYC).", "RPBE single point of a clean slab, with the search for lower states, in the DFT code (80 atoms): 298 s on 16 vCPUs (AMD EPYC).", "RPBE states of a free atom in the DFT code (1 atoms): 10 s on 8 vCPUs (AMD EPYC).", "RPBE points that settle a minimum, and its search for lower states, in the DFT code (81 atoms): 35 s on one H100.", "RPBE points that settle a saddle, and its search for lower states, in the DFT code, 2 runs (81 atoms): 41 to 67 s each on one H100."]}